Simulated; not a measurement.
{"formula": "Co5Ga2As", "space_group": "Pbam", "property": "magnetic ground state among collinear orders", "method": {"name": "r²SCAN", "program": "dft", "known_error": "On metals of V to Ni other than oxides and halides in our tests, it told rightly whether a magnet has a net moment or is an antiferromagnet in 82 of 96, made strong magnets' net moments 14% too large on average, and gave moments to 13 of 22 that have no magnetic order. Its competing phases and elements may have used any of our builds. Put on one zero, their energies agreed within 0.13 meV per atom in nine of ten, but about one magnetic run in fifty ended in another state."}, "notes": ["The moments are spins alone, and a site's is that within a sphere whose radius is about 0.4 of its atom's shortest bond.", "A label such as Co1 counts that element's sites, in the structure's order.", "r²SCAN puts the magnetic metals Cr, Fe and Co too low in energy beside many of their compounds, so one that has been made can seem unstable, most of all where that element is among its competing phases.", "Plain r²SCAN's moments in the antiferromagnetic metals that we tested were about right where the measured ones are large, but 1 to 2 μB too high where those are about 2 μB or less. Plain r²SCAN also gives moments, small or large, to many metals that have no magnetic order."], "caution": "Some of these results are doubtful; see the notes after them.", "values": {"magnetic_order": "antiferromagnetic", "kind_of_order_is_decided_in_this_method": true, "net_moment_μB_per_formula_unit": 0.0, "site_moments_μB": {"Co1": [1.34, -1.34], "Co2": [1.42, -1.42]}, "list_of_orders": [{"order": "the ground state's order (spins opposed in none of the Co2–Co2 pairs at 2.50 Å, none of the Co1–Co2 pairs at 2.57 Å and all of the Co1–Co1 pairs at 3.83 Å)", "energy_meV_per_magnetic_atom": -51}, {"order": "parallel spins on Co1 and Co2 with Co3 opposed", "energy_meV_per_magnetic_atom": 0}, {"order": "spins opposed in none of the Co2–Co2 pairs at 2.50 Å, half of the Co1–Co2 pairs at 2.57 Å and none of the Co1–Co1 pairs at 3.83 Å", "energy_meV_per_magnetic_atom": 24}, {"order": "spins opposed in all of the Co2–Co2 pairs at 2.50 Å, none of the Co1–Co2 pairs at 2.57 Å and all of the Co1–Co1 pairs at 3.83 Å", "energy_meV_per_magnetic_atom": 53}]}, "structure": {"cell": {"a": 4.993, "b": 9.658, "c": 3.853}, "sites": [["Co", "2a", 0, 0, 0], ["Co", "4g", 0.1073, 0.2587, 0], ["Co", "4h", 0.1664, 0.6005, 0.5], ["Ga", "4h", 0.1371, 0.8508, 0.5], ["As", "2c", 0, 0.5, 0]], "relaxed_in": "r²SCAN", "starting_structure": "a calculated one, made by putting other elements into a structure from the Materials Project or the Crystallography Open Database and relaxing it with the learned potential PET-OMat"}, "ground_state": {"method": "r²SCAN", "program": "dft", "energy_above_hull_meV_per_atom": 104}, "notes_on_the_results": {"notes": ["By their coarse meshes of k-points, the list's energies can be several meV off.", "Spins are parallel out to 3.82 Å, and opposed in all of the Co1–Co1 pairs at 3.85 Å and in all of the Co2–Co2 pairs at 3.85 Å. The spins form alternating (001) layers, 3.9 Å apart.", "This is the lowest state found from 28 collinear starts. The list's distances and energies, per magnetic atom, are from rougher runs with fewer k-points, on the structure relaxed from parallel spins. With the two compared states relaxed and with the full k-points, this state lies 55 meV per magnetic atom below the state whose large Co spins are parallel. The list leaves out further states, from +55 up. The atoms that count as magnetic here are 3/5 of the Co."]}}